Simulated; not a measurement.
{"formula": "GdIr2Si2", "space_group": "P4/nmm", "property": "optical response and colour of a metal", "method": {"name": "r²SCAN", "program": "dft", "known_error": "In our tests on 21 metals, its reflectance near 633 nm missed the measured one by 4 percentage points in the median, but by 19 to 28 in copper, TiN and AuAl₂, and in an earlier test by 38 in VN."}, "notes": ["The spectrum is that of independent particles, without local fields or spin–orbit coupling. The free electrons' damping isn't calculated, but taken as 0.1 eV. The transitions between bands are smeared by 0.1 eV, and their lifetimes, which would smooth peaks and dips, are left out.", "A reflectance is a flat surface's at normal incidence, and the colour is that of its mirror reflection in daylight. They and ε are means over polarisations. The film is free-standing and has that mean ε, and the sunlight is AM1.5G. The sphere is far smaller than the wavelength, and a value for a range is a mean over photon energy.", "These are the figures of the magnetic order that is given, and can change much with that order. The plasma energy and colour can be far off if the moments are false. r²SCAN misplaces the f levels of Gd, so the transitions from or to them are unreliable.", "The lowest plasmon is taken as the first energy at which ε₁ rises through zero with an ε₂ under 2, or under 5 if that zero is sharp. The strongest peak of energy loss can lie far higher. Over 8 eV ε₁ often grazes zero, so the plasmon can be many eV wide, and another zero could have counted. Its energy hasn't been tested against measurement.", "The remaining notes are on the crystal's structure and ground state.", "r²SCAN can choose the wrong magnetic order in a metal."], "caution": "The crystal's structure or ground state is in some doubt; see the notes after the results.", "values": {"unscreened_plasma_energy_of_free_electrons_eV": 3.85, "least_unscreened_plasma_energy_over_polarisations_eV": 2.19, "polarisation_of_plasmon_and_onset": "across c", "lowest_plasmon_eV": 19.52, "interband_onset_eV": null, "reflectance_percent": {"450 nm": 44, "550 nm": 45, "633 nm": 53, "650 nm": 54}, "permittivity_at_633_nm": {"ε1": -1.3, "ε2": 16}, "interband_ε2": {"0.5 eV": 52, "0.75 eV": 31, "1 eV": 39, "1.25 eV": 28, "1.5 eV": 19, "2 eV": 14, "3 eV": 12, "5 eV": 8.6}, "plasmonic_quality_−ε1/ε2_at_633_nm": 0.09, "colour_CIELAB": {"L*": 74, "a*": 3, "b*": 2, "C*": 4}, "sunlight_absorbed_by_an_opaque_piece_percent": 45, "daylight_through_a_10_nm_film_percent": 31, "width_of_hyperbolic_range_eV": 0.0, "absorption_of_a_small_sphere_in_water_um2_per_um3": {"400 to 700 nm": 17, "700 to 1350 nm": 6.3}, "mean_interband_ε2_from_800_to_2500_nm": 32}, "structure": {"origin_choice": 2, "cell": {"a": 4.126, "c": 9.828}, "sites": [["Gd", "2c", 0.25, 0.25, 0.2547], ["Ir", "2a", 0.75, 0.25, 0], ["Ir", "2c", 0.25, 0.25, 0.6281], ["Si", "2b", 0.75, 0.25, 0.5], ["Si", "2c", 0.25, 0.25, 0.87]], "relaxed_in": "r²SCAN", "starting_structure": "a calculated one from the Open Quantum Materials Database"}, "ground_state": {"method": "r²SCAN", "program": "dft", "energy_above_hull_meV_per_atom": 32, "magnetic_order": "antiferromagnetic"}, "notes_on_the_results": {"notes": ["The free electrons' plasma energy is 3.85 eV (4.5 across c and 2.2 along c). The plasmon is given for light polarised across c, where the crystal conducts best. That polarisation's ε₁ first rises through zero at 1.45 eV, but with an ε₂ of 14 that is too damped to count as a plasmon. The lowest zero that is sharp, or has little loss, is the plasmon at 19.52 eV.", "For light polarised across c, the ε₂ of the transitions between bands is already over 1 at 0.3 eV, the lowest energy that is looked at, so no onset is given. A clear window, in which it stays under 1 just above the plasmon, is looked for only where the plasmon lies under 5 eV.", "At 633 nm, by axis, ε is 2.4 + 16i across c and −8.8 + 15i along c. Depending on the polarisation, it reflects 47% across c and 63% along c, a contrast of 16 points.", "The absorption of a small sphere of it in water has no strong, clear peak between 0.5 and 5 eV, but rises to 43 μm² per μm³ by 5 eV. The sphere's plasmon needs ε₁ near −3.5 and a small ε₂.", "From 1.45 eV to 2.33 eV, ε₁ is negative for one polarisation and positive for another, and that is the widest of several such stretches. But to count as hyperbolic it has to be larger in size than ε₂ in both, and no such range is 0.05 eV wide. Within that stretch it comes nearest at 2.15 eV, where ε is 4.4 + 15i across c and −3.6 + 11i along c.", "The remaining notes are on the crystal's structure and ground state.", "The crystal lies 32 meV per atom above another structure of this formula, one from the Materials Project in space group I4/mmm."]}, "run_times": {"this_property": ["r²SCAN single point with independent-particle optics (10 atoms, 576 k-points, 95 empty bands, spin-polarised): 13 min on 16 vCPUs (AMD EPYC)."]}}